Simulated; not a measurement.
{"film": "amorphous In–Ga–Zn oxide (In:Ga:Zn = 2:1:2)", "defect": "an oxygen vacancy", "method": "Plane-wave PAW DFT in VASP 6.6.1, with the potentials In_d, Ga_d_GW, Zn, O and H, at 450 eV, in a periodic amorphous cell of about 72 metal atoms, made self-consistent at the one k-point (¼, ¼, ¼). Each run begins with a rough one in PBEsol, which in a charged cell gives a BRMIX warning, as it starts from neutral atoms. Every run is a single point at a structure that r²SCAN relaxed in our DFT code, in a cell that a learned potential had quenched. A defect's structure is a minimum from a search about one site. It needn't be the lowest there, nor its charge the stable one. The cell has one defect for about 100 O, and a uniform background cancels any charge. Its O are matched to the perfect film's by the least movement, which also names any vacant site, and a distance from the defect is from the nearest of that site and its H. The O K edge is the absorption of X-rays by one O's 1s electron, in the dipole approximation, as the mean of three polarisations. The cell is made self-consistent, without spin, with a whole 1s electron or half of one taken from that O and from the cell, in the meta-GGA r²SCAN or LAK. With that density held, the empty levels are found at four special k-points. A line's energy is its level, plus the cost in total energy of the whole hole in the same functional, plus one constant for each method, which puts crystalline ZnO's highest peak at 537.6 eV, the median of seven published spectra, which span 1.1 eV. Lines are Gaussians, 1 eV wide at half height, and there are no vibrations or excitations of a second electron. Everything is for 528 to 548 eV. The edge is where the cross-section first reaches 0.25 Mb, the mean energy is weighted by it, and a peak is a maximum that stands out by 3% of the highest. An initial-state shift is the depth of r²SCAN's 1s level with no hole, less the mean in the perfect cell. For that, the levels of the half of the atoms that lie furthest from the defect are aligned with the perfect cell's. The O is the hydroxyl's, or at a vacancy the one within 4 Å whose level the vacancy changes most, up or down. It's compared with the O at the same site of the perfect film. A film's spectrum would be the mean over all its O. In, Ga and Zn count as bonded to O within 2.65, 2.35 and 2.5 Å, and to H within 2.45, 2.2 and 2.25, and H to O within 1.3.", "film's_making": "The film is modelled by 7 cubic, periodic and stoichiometric cells of 161 atoms, with no surface and no hydrogen of their own. A learned potential cooled each from a melt, at 10 K/ps from 1,900 to 700 K, at no pressure. 1 more of this film's cells was dropped for beginning to crystallise. r²SCAN relaxed the cells to zero pressure, though a cube keeps a shear stress of about 1 GPa, and aged them: it put a vacancy (neutral, and +2) or a proton at each O, or a hydride beside each metal atom, relaxed, undid that and relaxed again, and kept any form that was over 0.04 eV lower with no O–O or metal–metal bond. A wider search can still find lower ones. A sputtered or ALD film isn't made so, and its structure may differ.", "known_errors": "At three sites in r²SCAN with a whole hole, a 3×3×3 mesh in place of the four k-points changed the cross-section by 1% on average, and moved the edge and peaks by at most 0.1 eV, though a faint peak can come or go. No larger cell was tried, and no second code has repeated a spectrum.", "lab_check": "Six measured peaks of crystalline β-Ga₂O₃, In₂O₃ and Mg(OH)₂ were compared with our nearest ones. On the scale that we had fixed beforehand, from the highest peaks of ZnO and MgO, r²SCAN's with a whole hole were 1.0 eV off on average, or 30% of the peaks' spacing, which misses our bar of 15%. That matched different peaks of MgO, so after seeing the spectra we set the scale here on ZnO alone. On it the miss is 0.5 eV (15%) with a whole hole in either functional, which is no fresh test. Half a hole does as well on the oxides, but gives no separate first peak in the hydroxide. The heights weren't checked, and we found no measured spectrum of a film like these or of a defect.", "series": "O K edges: oxygen vacancies in amorphous In–Ga–Zn oxide (In:Ga:Zn = 2:1:2)", "cell": {"name": "cell 4, site 93", "atoms_with_no_defect": "In28 Ga14 Zn28 O91", "side_Å": 12.72, "film's_density_g/cm³": 6.03}, "charge": "0", "metals_about_the_vacant_site_in_the_perfect_film": "InZn3", "atoms_within_4_Å_of_the_defect_or_described_below,_by_their_numbers_in_this_cell,_xyz_in_Å": "the vacant site: 0.00 0.00 0.00; Zn 43: 1.14 -0.31 0.94; Zn 68: -0.83 1.13 0.69; In 19: -0.68 -1.88 -0.34; O 77: 2.73 0.48 -0.13; O 107: -2.01 -0.98 -1.66; O 146: 0.36 2.72 1.11; O 85: -2.50 1.69 0.05; Zn 63: 1.96 2.38 -0.04; O 114: 1.63 -2.01 1.69; O 81: -1.22 -2.40 1.66; O 140: 0.04 0.57 -3.17; O 99: 1.90 0.61 2.54; O 83: -2.06 0.72 2.54; O 75: 0.61 -3.33 -0.88; Ga 31: -1.67 -0.11 -3.21; Zn 42: -1.58 -1.06 3.08; O 70: 1.63 2.82 -1.77; Zn 45: -3.65 0.66 1.21", "about_this_form": ["The perfect film here is a lower form of the cell, to which the search for this defect led."], "O": "atom 85", "is": "the most changed O within 4 Å", "neighbours_(and_how_many_O_each_metal_has)": "Zn at 1.88 Å (3 O), Zn at 1.94 Å (4 O), In at 2.03 Å (6 O)", "from_the_defect_Å": 3.02, "in_the_perfect_film": "Zn at 1.89 Å (4 O), Zn at 2.00 Å (4 O), In at 2.06 Å (6 O), Zn at 2.22 Å (5 O)", "moved_from_there_Å": 0.46, "initial-state_shift_in_r²SCAN_eV": -0.51, "of_which_the_change_from_the_perfect_film_eV": -0.54, "absorption_in_the_perfect_film": {"cross-section_in_Mb_at_every_0.5_eV_from_528_eV": {"r²SCAN, whole hole": "0.00 0.00 0.00 0.00 0.00 0.01 0.05 0.15 0.31 0.58 0.80 0.83 0.85 0.88 0.87 0.86 0.82 0.73 0.66 0.63 0.61 0.59 0.58 0.58 0.60 0.60 0.56 0.52 0.52 0.48 0.40 0.35 0.32 0.30 0.29 0.29 0.29 0.30 0.32 0.36 0.39", "r²SCAN, half a hole": "0.00 0.00 0.00 0.00 0.01 0.04 0.09 0.17 0.32 0.58 0.77 0.80 0.84 0.90 0.98 1.00 0.90 0.81 0.81 0.80 0.76 0.73 0.71 0.74 0.77 0.73 0.66 0.65 0.66 0.59 0.52 0.45 0.40 0.36 0.34 0.34 0.33 0.34 0.38 0.41 0.43", "LAK, whole hole": "0.00 0.00 0.00 0.00 0.00 0.02 0.07 0.19 0.37 0.63 0.78 0.81 0.86 0.89 0.88 0.85 0.78 0.67 0.61 0.59 0.56 0.55 0.53 0.55 0.57 0.57 0.52 0.49 0.50 0.47 0.39 0.35 0.31 0.29 0.28 0.28 0.28 0.29 0.32 0.36 0.39"}, "peaks_in_eV_(and_Mb)": {"r²SCAN, whole hole": "534.4 (0.88), 540.3 (0.61)", "r²SCAN, half a hole": "535.3 (1.00), 540.0 (0.77)", "LAK, whole hole": "534.5 (0.89), 540.3 (0.58)"}, "edge_eV": {"r²SCAN, whole hole": 531.84, "r²SCAN, half a hole": 531.81, "LAK, whole hole": 531.7}, "mean_energy_eV": {"r²SCAN, whole hole": 538.45, "r²SCAN, half a hole": 538.68, "LAK, whole hole": 538.37}}, "absorption_with_the_defect": {"cross-section_in_Mb_at_every_0.5_eV_from_528_eV": {"r²SCAN, whole hole": "0.00 0.00 0.00 0.00 0.01 0.05 0.11 0.23 0.44 0.64 0.73 0.86 0.90 0.68 0.55 0.57 0.60 0.65 0.74 0.77 0.73 0.68 0.64 0.66 0.62 0.54 0.52 0.54 0.47 0.38 0.35 0.31 0.29 0.32 0.36 0.37 0.38 0.38 0.35 0.33 0.34", "r²SCAN, half a hole": "0.00 0.00 0.00 0.02 0.04 0.09 0.16 0.27 0.43 0.61 0.77 0.96 0.94 0.72 0.61 0.59 0.62 0.73 0.82 0.85 0.86 0.82 0.84 0.84 0.73 0.67 0.71 0.68 0.55 0.48 0.43 0.37 0.37 0.40 0.42 0.43 0.44 0.41 0.38 0.37 0.38", "LAK, whole hole": "0.00 0.00 0.00 0.00 0.02 0.05 0.13 0.27 0.48 0.64 0.73 0.89 0.86 0.64 0.55 0.58 0.60 0.64 0.72 0.73 0.69 0.63 0.59 0.63 0.60 0.51 0.48 0.50 0.45 0.37 0.34 0.30 0.29 0.31 0.35 0.36 0.36 0.36 0.34 0.33 0.35"}, "peaks_in_eV_(and_Mb)": {"r²SCAN, whole hole": "533.8 (0.92), 537.4 (0.77), 546.3 (0.38)", "r²SCAN, half a hole": "533.7 (0.99), 537.8 (0.87), 539.3 (0.86), 541.1 (0.72), 545.9 (0.44)", "LAK, whole hole": "533.7 (0.91), 537.3 (0.73), 539.6 (0.63), 546.3 (0.37)"}, "edge_eV": {"r²SCAN, whole hole": 531.55, "r²SCAN, half a hole": 531.41, "LAK, whole hole": 531.44}, "mean_energy_eV": {"r²SCAN, whole hole": 538.55, "r²SCAN, half a hole": 538.7, "LAK, whole hole": 538.46}}, "change_from_the_perfect_film_eV": {"edge": {"r²SCAN, whole hole": -0.29, "r²SCAN, half a hole": -0.39, "LAK, whole hole": -0.26}, "mean energy": {"r²SCAN, whole hole": 0.09, "r²SCAN, half a hole": 0.02, "LAK, whole hole": 0.09}}, "run_times": ["r²SCAN ground state, with core levels and field gradients, in VASP, 2 runs (160 to 161 atoms): 649 to 654 s each on 16 vCPUs (Intel Xeon).", "r²SCAN single point with a core hole, and its absorption at that density, in VASP, 2 runs (160 to 161 atoms): 2,033 to 2,692 s each on 16 vCPUs (AMD EPYC).", "r²SCAN single point with half a core hole, and its absorption at that density, in VASP, 2 runs (160 to 161 atoms): 1,665 to 2,491 s each on 16 vCPUs (AMD EPYC, Intel Xeon).", "LAK single point with a core hole, and its absorption at that density, in VASP, 2 runs (160 to 161 atoms): 2,004 to 2,236 s each on 16 vCPUs (AMD EPYC, Intel Xeon).", "LAK ground state, with core levels and field gradients, in VASP, 2 runs (160 to 161 atoms): 742 s each on 16 vCPUs (AMD EPYC, Intel Xeon)."]}